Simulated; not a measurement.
{"series": "on amorphous InGaZnO₄ with 6.9 OH per nm²: M(NEtMe)₄ binds at O–H and loses NEtMe as HNEtMe", "what_changes": "the central atom M", "about": "These values are gathered from the members' own records, and the series may have further members that aren't given here. A pair of members is compared in the methods that have both. The methods disagree on it if two put it in opposite orders, each by more than any stated margin, and it's otherwise too close to tell if one is within that margin. Signs are counted likewise. A percentage is null where the mean size is within the margin. Agreement between methods doesn't show that they're right.", "quantities": [{"quantity": "the adsorption energy, in eV", "methods_and_checks": ["Plane-wave PAW DFT on slabs in VASP 6.6.1, with no zero-point terms. A learned potential proposed the structures, r²SCAN+rVV10 converged them, and any other method is a single point on those. This sort of step missed our check against measurements. Against 4 measured apparent activation energies, of silanes with silica's OH and of water with Al–CH₃, with zero-point terms added, r²SCAN+rVV10 was off by 0.27 eV on average (31% of their mean size), and too low in 2. On the same structures the error was 0.26 eV (30%) in HSE06-D3(BJ), 0.28 eV (33%) in rev-vdW-DF2, 0.48 eV (56%) in RPBE. Of 5 differences over 0.3 eV between those cases, r²SCAN+rVV10 had the right sign in 3, and was off by 0.45 eV (55%) on average. One reference was measured in supercritical CO₂, and one is our slope through two measured rates. No barrier of a metal precursor, or on a nitride, was checked. As a rough test of energies, one molecule's ligand exchanges in r²SCAN+rVV10 released this share of a whole cycle's measured heat, which includes the film's condensation: 72% for Al₂O₃. These checks, and any counts of repeated searches, are from calculations in our DFT code, another code. On our DFT code's structures for 81 cases, VASP's barriers and energies differed from that code's by a mean 0.016 eV in r²SCAN+rVV10 (1.4% of their mean size), by 0.009 eV or less in HSE06-D3(BJ) and RPBE (under 1%), and by 0.031 eV in rev-vdW-DF2 (3%). In the 38 quickest of 64 cases that were repeated whole, r²SCAN+rVV10's values differed by a median 0.013 eV (1%). But three of those searches ended with another path or site, and had values up to fourfold, or 1.5 eV, apart. RPBE has no dispersion term, so can put a state that dispersion binds, as it does a large adsorbed molecule, far too high. The methods' agreement is therefore also counted without it."], "members": [{"member": "Hf", "note": "Its own record lists a doubt. Its largest rise ends at a product far above its lowest. It lies at whichever site of one amorphous patch its own search chose, so a difference from another member can be that of their sites.", "r²SCAN+rVV10": -2.45, "HSE06-D3(BJ)": -2.33, "rev-vdW-DF2": -2.08, "RPBE": 0.57}, {"member": "Zr", "note": "Its own record lists a doubt. Its largest rise ends at a product far above its lowest. It lies at whichever site of one amorphous patch its own search chose, so a difference from another member can be that of their sites.", "r²SCAN+rVV10": -2.47, "HSE06-D3(BJ)": -2.39, "rev-vdW-DF2": -2.11, "RPBE": 0.55}], "agreement": {"margin": 0.03, "all methods but RPBE": {"on_each_member's_sign": {"agree": 2, "disagree": 0}, "on_each_pair's_order": {"agree": 0, "disagree": 0, "too_close_to_tell": 1}}, "all methods": {"on_each_member's_sign": {"agree": 0, "disagree": 2}, "on_each_pair's_order": {"agree": 0, "disagree": 0, "too_close_to_tell": 1}}, "HSE06-D3(BJ) against r²SCAN+rVV10": {"on_each_member's_sign": {"agree": 2, "disagree": 0}, "on_each_pair's_order": {"agree": 0, "disagree": 0, "too_close_to_tell": 1}, "mean_difference": 0.1, "mean_absolute_difference_as_percent_of_the_mean_size": 4.1, "mean_absolute_difference_in_changes_between_members_as_percent_of_their_mean_size": null}, "rev-vdW-DF2 against r²SCAN+rVV10": {"on_each_member's_sign": {"agree": 2, "disagree": 0}, "on_each_pair's_order": {"agree": 0, "disagree": 0, "too_close_to_tell": 1}, "mean_difference": 0.365, "mean_absolute_difference_as_percent_of_the_mean_size": 14.8, "mean_absolute_difference_in_changes_between_members_as_percent_of_their_mean_size": null}, "RPBE against r²SCAN+rVV10": {"on_each_member's_sign": {"agree": 0, "disagree": 2}, "on_each_pair's_order": {"agree": 0, "disagree": 0, "too_close_to_tell": 1}, "mean_difference": 3.02, "mean_absolute_difference_as_percent_of_the_mean_size": 122.8, "mean_absolute_difference_in_changes_between_members_as_percent_of_their_mean_size": null}}}, {"quantity": "the reaction energy, in eV", "methods_and_checks": ["Plane-wave PAW DFT on slabs in VASP 6.6.1, with no zero-point terms. A learned potential proposed the structures, r²SCAN+rVV10 converged them, and any other method is a single point on those. This sort of step missed our check against measurements. Against 4 measured apparent activation energies, of silanes with silica's OH and of water with Al–CH₃, with zero-point terms added, r²SCAN+rVV10 was off by 0.27 eV on average (31% of their mean size), and too low in 2. On the same structures the error was 0.26 eV (30%) in HSE06-D3(BJ), 0.28 eV (33%) in rev-vdW-DF2, 0.48 eV (56%) in RPBE. Of 5 differences over 0.3 eV between those cases, r²SCAN+rVV10 had the right sign in 3, and was off by 0.45 eV (55%) on average. One reference was measured in supercritical CO₂, and one is our slope through two measured rates. No barrier of a metal precursor, or on a nitride, was checked. As a rough test of energies, one molecule's ligand exchanges in r²SCAN+rVV10 released this share of a whole cycle's measured heat, which includes the film's condensation: 72% for Al₂O₃. These checks, and any counts of repeated searches, are from calculations in our DFT code, another code. On our DFT code's structures for 81 cases, VASP's barriers and energies differed from that code's by a mean 0.016 eV in r²SCAN+rVV10 (1.4% of their mean size), by 0.009 eV or less in HSE06-D3(BJ) and RPBE (under 1%), and by 0.031 eV in rev-vdW-DF2 (3%). In the 38 quickest of 64 cases that were repeated whole, r²SCAN+rVV10's values differed by a median 0.013 eV (1%). But three of those searches ended with another path or site, and had values up to fourfold, or 1.5 eV, apart. RPBE has no dispersion term, so can put a state that dispersion binds, as it does a large adsorbed molecule, far too high. The methods' agreement is therefore also counted without it."], "members": [{"member": "Hf", "note": "Its own record lists a doubt. Its largest rise ends at a product far above its lowest. It lies at whichever site of one amorphous patch its own search chose, so a difference from another member can be that of their sites.", "r²SCAN+rVV10": -2.95, "HSE06-D3(BJ)": -2.91, "rev-vdW-DF2": -2.64, "RPBE": -1.08}, {"member": "Zr", "note": "Its own record lists a doubt. Its largest rise ends at a product far above its lowest. It lies at whichever site of one amorphous patch its own search chose, so a difference from another member can be that of their sites.", "r²SCAN+rVV10": -2.97, "HSE06-D3(BJ)": -2.98, "rev-vdW-DF2": -2.68, "RPBE": -1.13}], "agreement": {"margin": 0.03, "all methods but RPBE": {"on_each_member's_sign": {"agree": 2, "disagree": 0}, "on_each_pair's_order": {"agree": 0, "disagree": 0, "too_close_to_tell": 1}}, "all methods": {"on_each_member's_sign": {"agree": 2, "disagree": 0}, "on_each_pair's_order": {"agree": 0, "disagree": 0, "too_close_to_tell": 1}}, "HSE06-D3(BJ) against r²SCAN+rVV10": {"on_each_member's_sign": {"agree": 2, "disagree": 0}, "on_each_pair's_order": {"agree": 0, "disagree": 0, "too_close_to_tell": 1}, "mean_difference": 0.015, "mean_absolute_difference_as_percent_of_the_mean_size": 0.8, "mean_absolute_difference_in_changes_between_members_as_percent_of_their_mean_size": null}, "rev-vdW-DF2 against r²SCAN+rVV10": {"on_each_member's_sign": {"agree": 2, "disagree": 0}, "on_each_pair's_order": {"agree": 0, "disagree": 0, "too_close_to_tell": 1}, "mean_difference": 0.3, "mean_absolute_difference_as_percent_of_the_mean_size": 10.1, "mean_absolute_difference_in_changes_between_members_as_percent_of_their_mean_size": null}, "RPBE against r²SCAN+rVV10": {"on_each_member's_sign": {"agree": 2, "disagree": 0}, "on_each_pair's_order": {"agree": 0, "disagree": 0, "too_close_to_tell": 1}, "mean_difference": 1.86, "mean_absolute_difference_as_percent_of_the_mean_size": 62.7, "mean_absolute_difference_in_changes_between_members_as_percent_of_their_mean_size": null}}}]}